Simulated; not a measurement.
{"formula": "ScIr2Al", "space_group": "P4/mmm", "property": "Mössbauer parameters", "of": {"nucleus": "193Ir"}, "method": {"name": "r²SCAN", "program": "dft", "known_error": "These runs use's own PAW data, which differ from the ground state's."}, "notes": ["Spin–orbit coupling is left out, which can move the gradients at and beside Ir. In our tests it moved some heavy elements' by next to nothing, and Bi's in Bi₂Se₃ by over half."], "structure": {"cell": {"a": 3.109, "c": 6.19}, "sites": [["Sc", "1a", 0, 0, 0], ["Ir", "2h", 0.5, 0.5, 0.2663], ["Al", "1b", 0, 0, 0.5]], "relaxed_in": "r²SCAN", "starting_structure": "a calculated one from the Open Quantum Materials Database"}, "values": {"sites": {"Ir": {"isomer_shift_mm_per_s": 0.15, "quadrupole_splitting_mm_per_s": -0.9, "Vzz_1e21_V_per_m2": -5.84, "asymmetry": 0, "Vzz_axis": "along c (towards a neighbouring Ir)"}}}, "ground_state": {"method": "r²SCAN", "program": "dft", "energy_above_hull_meV_per_atom": 28, "magnetic_order": "none"}, "notes_on_the_results": {"notes": ["The parameters are for atoms at rest. Velocities are for the γ ray of 73 keV. The splitting has the sign of eQVzz, for the ground level's tabulated quadrupole moment Q of +751 mb (Stone, IAEA, INDC(NDS)-0833, 2021).", "By Löwdin's projections in the DFT code, Ir's d orbitals hold 8.14 electrons, and dxy + dx²−y² − (dxz + dyz)/2 − dz² is −0.02, with z along the axis of Vzz. These counts move charge from anions to cations, so they compare only between sites with like neighbours, and to about 0.03 electron. A positive imbalance makes Vzz more positive, but uneven p orbitals, which aren't counted, often outweigh it.", "The isomer shift is against Ir metal, from the density at the nucleus by a straight line that is fitted to the measured shifts of 7 sites. So few sites make the known error itself unsure, and five of them are complex ions, which we calculated in salts of our own choice.", "The remaining notes are on the crystal's structure and ground state.", "The crystal lies 28 meV per atom above another structure of this formula, one from the Materials Project in space group Fm-3m."]}, "run_times": {"this_property": ["r²SCAN single point with electric field gradients (4 atoms, 16,848 k-points): 45 s on 4 vCPUs (Intel Xeon).", "r²SCAN single point with electric field gradients on a coarser k-mesh as a check (4 atoms, 6,498 k-points): 36 s on 4 vCPUs (Intel Xeon).", "r²SCAN single point (4 atoms, 3,388 k-points): 17 s on 4 vCPUs (Intel Xeon).", "Together these used 6.5 vCPU-minutes."]}}